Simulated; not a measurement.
{"formula": "ScAuSb2", "space_group": "Cm", "property": "relaxed structure and formation energy", "method": {"name": "r²SCAN", "program": "dft", "known_error": "On compounds other than oxides and halides in our tests, it missed measured formation enthalpies by 0.06 eV per atom and volumes by 1.6% on average. Its competing phases and elements may have used any of our builds. Put on one zero, their energies agreed within 0.13 meV per atom in nine of ten, but about one magnetic run in fifty ended in another state."}, "notes": ["A learned potential took the relaxation's first steps, and DFT finished it. No distortion of lower symmetry was looked for, except any that an order of spins or orbitals brings, so the crystal may be unstable against one.", "The values with spin–orbit coupling rest on a further run, with no atom moved. All the others leave it out.", "The hull is built from a list of measured and predicted phases of these elements, in the same method. Most of those were relaxed by a learned potential and then loosely by DFT, which in a few left the potential's cell as it was.", "In our tests the cohesive energies of 22 transition metals missed by 0.4 eV per atom on average, and a compound carries its elements' errors in proportion.", "The states at the Fermi level are averaged over about 0.1 eV.", "A label such as Sb1 counts that element's sites, in the structure's order.", "The formation energy is relative to hcp Sc (ferromagnetic in r²SCAN, unlike the real metal; the moments lower that metal by about 40 meV per Sc atom), fcc Au and rhombohedral Sb.", "Our list of phases has no other structure of this formula, so none was compared."], "structure": {"cell": {"a": 10.929, "b": 3.931, "c": 4.31, "beta": 96.47}, "sites": [["Sc", "2a", 0, 0, 0], ["Au", "2a", 0.1891, 0, 0.5341], ["Sb", "2a", 0.4447, 0, 0.4826], ["Sb", "2a", 0.7234, 0, 0.0349]], "relaxed_in": "r²SCAN", "before_relaxation": {"source": "a calculated one from the Alexandria database", "space_group": "Cm", "cell": {"a": 10.969, "b": 3.95, "c": 4.332, "beta": 96.27}, "sites": [["Sc", "2a", 0, 0, 0], ["Au", "2a", 0.187, 0, 0.5344], ["Sb", "2a", 0.445, 0, 0.4838], ["Sb", "2a", 0.7245, 0, 0.0361]]}}, "values": {"formation_energy_eV_per_atom": -0.51, "energy_above_hull_meV_per_atom": 98, "cohesive_energy_eV_per_atom": 3.65, "band_gap_eV": 0.0, "states_at_fermi_level_per_eV_per_atom": 0.34, "unenhanced_sommerfeld_coefficient_mJ_per_K2_per_mol_of_atoms": 0.81, "density_g_per_cm3": 8.76, "volume_Å3_per_atom": 23.0, "magnetic_order": "none", "formation_energy_with_spin_orbit_eV_per_atom": -0.512, "band_gap_with_spin_orbit_eV": 0.0, "states_at_fermi_level_with_spin_orbit_per_eV_per_atom": 0.35, "dimensions_of_bonding": 3, "is_polar": true, "nearest_neighbours_Å": {"Au–Sb": 2.83, "Sc–Au": 2.92}, "neighbours": {"Sc": "2 Au at 2.92 and 3.04 Å and 7 Sb at 2.97 to 3.13 Å", "Au": "7 Sb at 2.83 to 3.30 Å and 2 Sc at 2.92 and 3.04 Å", "Sb1": "3 Au (1 at 2.83 and 2 at 3.30 Å) and 4 Sc (2 at 2.97 and 2 at 2.98 Å)", "Sb2": "4 Au (2 at 2.91 and 2 at 2.97 Å) and 3 Sc (1 at 3.04 and 2 at 3.13 Å)"}, "shortest_distances_of_other_pairs_Å": {"Sb–Sb": 3.52, "Sc–Sc": 3.93, "Au–Au": 3.93}, "lowest_mixture_of_other_formulas": [{"formula": "ScAu2", "space_group": "I4/mmm", "share_of_atoms": 0.375, "formation_energy_eV_per_atom": -0.874, "structure_is_from": "the Materials Project"}, {"formula": "Sb", "share_of_atoms": 0.375}, {"formula": "ScSb", "space_group": "Fm-3m", "share_of_atoms": 0.25, "formation_energy_eV_per_atom": -1.121, "structure_is_from": "the Materials Project"}], "energy_above_that_mixture_meV_per_atom": 98}, "notes_on_the_results": {"notes": ["No lower state came from starting with parallel or opposed spins."]}, "run_times": {"relaxation_and_ground_state": ["The learned potential PET-MAD, first guess at the structure, which DFT may not use (4 atoms): 13 s on 4 vCPUs (AMD EPYC).", "r²SCAN single point, 8 runs: from 8 s (4 atoms, 384 k-points, light settings) to 25 s (8 atoms, 192 k-points, spin-polarised, light settings) on 4 vCPUs, summing to 2.0 min.", "r²SCAN single point, 2 runs (8 atoms, 192 k-points, spin-polarised, light settings): 14 to 17 s each on 16 vCPUs (AMD EPYC).", "r²SCAN relaxation, 2 runs (4 atoms): 18 s (480 k-points, 7 steps) and 41 s (2,376 k-points, 6 steps) on 16 vCPUs (AMD EPYC).", "r²SCAN single point with band energies (4 atoms, 480 k-points, bands at 657 k-points): 13 s on 16 vCPUs (AMD EPYC).", "r²SCAN single point with density of states (4 atoms, 1,755 k-points): 17 s on 16 vCPUs (AMD EPYC).", "r²SCAN+SOC single point with density of states (4 atoms, 1,755 k-points): 80 s on 16 vCPUs (AMD EPYC).", "Together these used 62 vCPU-minutes."]}}